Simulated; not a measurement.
{"formula": "Ti3Pt5", "space_group": "Ibam", "property": "vacancy", "of": {"defect": "Ti vacancy", "site": ["Ti", "4a", 0, 0, 0.25], "charge": 0}, "method": {"name": "r²SCAN supercell, relaxed in a fixed cell", "program": "our DFT code", "known_error": "In 25 pure metals the vacancy's energy was 0.3 eV from the measured one on average and up to 1.1 eV off; no alloy or metallic compound was checked, and of magnetic compounds only two oxides, whose O vacancies were 0.3 and 0.9 eV too high."}, "notes": ["It is in a supercell of 64 atoms that repeats every 9.9 Å.", "In the compound the chemical potential of Ti is at most its element's, and wherever it is lower, the vacancy costs less by as much.", "An element's sites are numbered in the order in which the structure lists them.", "The values leave out spin–orbit coupling."], "values": {"formation_energy_with_its_atom_put_in_its_element_eV": 3.08, "the_same_with_no_atom_moved_eV": 3.48, "element_as": "ω-Ti (space group P6/mmm, lower in r²SCAN than its usual form)", "change_of_net_moment_muB": 0.0}, "structure": {"cell": {"a": 5.449, "b": 10.984, "c": 8.221}, "sites": [["Ti", "4a", 0, 0, 0.25], ["Ti", "8j", 0.208, 0.3544, 0], ["Pt", "4b", 0.5, 0, 0.25], ["Pt", "8g", 0, 0.243, 0.25], ["Pt", "8j", 0.2112, 0.103, 0]], "relaxed_in": "r²SCAN", "starting_structure": "a calculated one from the Materials Project"}, "ground_state": {"method": "r²SCAN", "program": "our DFT code", "energy_above_hull_meV_per_atom": 0, "magnetic_order": "none"}, "notes_on_the_results": {"notes": ["Of the sites that DFT relaxed, the cheapest is Ti1.", "Relaxing moves the nearest atoms: 8 Pt by between 0.09 Å inwards and 0.06 Å outwards; 4 Ti by 0.13 Å inwards on average.", "A learned potential (PET-OMat) gave DFT its first guesses, and found no other low minimum by pushing the atoms around this vacancy. Also relaxed: Ti2, 0.29 eV higher (its largest move is Ti's 0.26 Å). That comparison is only on the relaxation's coarser k-points.", "The remaining notes are on the crystal's structure and ground state.", "An estimate puts this formula's other structure higher. It rests on a stored DFT result in VASP's r²SCAN+rVV10, shifted by a fit to the scale of our DFT code's r²SCAN. Only the shift depends on a structure that a learned potential relaxed."]}, "run_times": {"this_property": ["The learned potential PET-OMat, relaxations of a supercell with a vacancy (63 atoms, 2 defect positions): 30 s on 16 vCPUs (AMD EPYC).", "Our DFT code, r²SCAN relaxation in a fixed cell, 3 runs (16 k-points): from 64 s (64 atoms, 4 steps) to 69 s (63 atoms, 5 steps) on 16 vCPUs (AMD EPYC), summing to 3.4 min.", "Our DFT code, r²SCAN single point, 8 runs: from 33 s (63 atoms, 16 k-points) to 3.9 min (63 atoms, 144 k-points) on 16 vCPUs, summing to 13 min.", "Our DFT code, r²SCAN single point (16 atoms, 64 k-points): 31 s on 4 vCPUs (AMD EPYC).", "Together these used 4.4 vCPU-hours.", "Its runs, timed or not, include those on the perfect crystal, but not any shared ones behind its element's energy."]}}